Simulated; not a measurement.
{"formula": "Cs2GeSiTe4", "space_group": "Fddd", "property": "orbital make-up of the electronic states", "method": {"name": "r²SCAN+rVV10, with Löwdin's projections of the states", "program": "our DFT code", "known_error": "In our tests on 61 crystals, our DFT code and VASP agreed within 0.05 eV on a centre and 1 point on a share nine times in ten, but another choice of orbitals often changes a share by 10 to 60% of itself, and typically moves a centre by 0.1 eV, or by 0.3 for an early metal's d and 0.7 for a metal's p."}, "notes": ["Our DFT code projects the states on free atoms' orbitals, made orthogonal by Löwdin's method, and our own script averages over energy, so counts and shares are approximate.", "A shell's centre is the mean energy of the middle 80% of its filled states, over all its element's atoms, and its marks are the means around their 10% and 90% points. Its count includes its share of the bonds, so a formally empty shell has one too.", "Energies are from the valence-band top, and states are counted down to −17 eV. A shell may have gaps between its marks, so its centre is a mean and needn't be a level. Weight in a distant band can pull a mark far out, and the centre too.", "The shares of the highest filled and the lowest empty state are means over any states that are degenerate with them. Those within 0.3 eV can differ, since a flatter band nearby can outweigh that state.", "The empty d shell of Cs isn't projected on, so the other atoms' shares take in part of that weight.", "These states are calculated without spin–orbit coupling, which would split Cs 5p and Te 5p.", "The remaining notes are on the crystal's structure and ground state.", "Without spin–orbit coupling, a narrow gap in r²SCAN+rVV10 of a compound of Sb, Te, Hg or Tl can be too wide as well as too narrow."], "caution": "Some of these results are doubtful; see the notes after them.", "values": {"filled_shells": {"Cs 5p": {"electrons_per_atom": 6.0, "centre_eV": -9.27, "lower_mark_eV": -9.4, "upper_mark_eV": -9.2}, "Ge 4s": {"electrons_per_atom": 1.9, "centre_eV": -6.99, "lower_mark_eV": -11.5, "upper_mark_eV": -0.2}, "Ge 4p": {"electrons_per_atom": 2.1, "centre_eV": null, "lower_mark_eV": null, "upper_mark_eV": -2.0}, "Si 3p": {"electrons_per_atom": 2.5, "centre_eV": null, "lower_mark_eV": null, "upper_mark_eV": -2.7}, "Te 5s": {"electrons_per_atom": 1.8, "centre_eV": -10.89, "lower_mark_eV": -12.6, "upper_mark_eV": -6.4}, "Te 5p": {"electrons_per_atom": 4.5, "centre_eV": -2.37, "lower_mark_eV": -5.3, "upper_mark_eV": -0.8}}, "shares_within_0.3_eV_of_the_valence_band_top_percent": {"Te 5p": 70, "Ge 4s": 18, "Si 3p": 3, "the rest": 8}, "shares_within_0.3_eV_of_the_conduction_band_bottom_percent": {"Te 5p": 42, "Ge 4p": 13, "Si 3p": 1, "the rest": 43}, "shares_of_the_highest_filled_state_percent": {"Te 5p": 72, "Ge 4s": 17, "Ge 4p": 1, "Si 3p": 1, "the rest": 8}, "shares_of_the_lowest_empty_state_percent": {"Te 5p": 43, "Ge 4p": 12, "the rest": 44}}, "structure": {"origin_choice": 2, "cell": {"a": 6.771, "b": 14.654, "c": 26.751}, "sites": [["Cs", "16g", 0.125, 0.125, 0.3053], ["Ge", "8a", 0.125, 0.125, 0.125], ["Si", "8b", 0.125, 0.125, 0.625], ["Te", "32h", 0.0899, 0.2768, 0.8192]], "relaxed_in": "r²SCAN+rVV10", "starting_structure": "a calculated one from the Alexandria database"}, "ground_state": {"method": "r²SCAN+rVV10", "program": "our DFT code", "energy_above_hull_meV_per_atom": 74, "magnetic_order": "none"}, "notes_on_the_results": {"notes": ["Part of Ge 4p lies far down, among the s bands, which pull its lower mark down to −10.5 eV, and can pull its centre too, which comes out at −3.77 eV, so neither is given as a value.", "Part of Si 3p lies far down, among the s bands, which pull its lower mark down to −11.3 eV, and can pull its centre too, which comes out at −5.36 eV, so neither is given as a value.", "The highest energy at which Cs 5p holds most of the states is −9.12 eV, and the next band begins 0.80 eV above that.", "The rest of the states lies in shells that aren't named, such as most elements' outer s, or in no orbital, as between the atoms. At the conduction-band bottom it is so large that the named shells are a poor description. Most metals' empty p shells aren't projected on, so their neighbours' counts and shares take in part of that weight."]}, "run_times": {"this_property": ["Our DFT code, r²SCAN+rVV10 single point with density of states (16 atoms, 5×5×5 k-mesh, 10×10×10 k-mesh for the density of states): 2.6 min on 16 vCPUs (Intel Xeon)."]}}